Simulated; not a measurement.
{"material": "WSi₂N₄ on MoSi₂N₄, antiparallel", "series": ["One layer on MoSi₂N₄, antiparallel, on a common lattice: the upper layer changes", "WSi₂N₄ on one layer, antiparallel, on a common lattice: the lower layer changes"], "method": "Plane-wave PAW DFT in VASP, with static nuclei and a dipole correction, for a free-standing stack. It's relaxed in r²SCAN+rVV10 at 550 eV and 15×15 k-points, and again in each of rev-vdW-DF2, optB86b-vdW and LDA, on that method's own lattice. The layers are strained to one lattice, at which their tensions cancel, so there is no moiré. HSE06-D3(BJ) gives single points on the r²SCAN+rVV10 structures, at 450 eV and 6×6 k-points. Levels are generalised Kohn–Sham ones, on the mesh and the lines of symmetry, or for HSE06 on its mesh and at the main method's edges and valleys. Spin–orbit coupling is left out unless it's named, and starts with spin were tried in r²SCAN+rVV10. Each layer's type of structure is assumed, and it may never have been made in that form. The whole upper layer is shifted along the cell's long diagonal, and at each shift only its mean place in the plane is held. Each stacking keeps its symmetry, which in the hollows is threefold. Barriers and stresses are read from a Fourier series through those energies and slopes. Real bilayers switch by moving their walls, so the barrier gives no coercive field. The FFT grids are set by hand, so that compared runs share them, and VASP warns wherever one is under its accurate size.", "definitions": "In the eclipsed stacking the facing anions lie over each other, and the hollow ones are a third and two thirds of the cell's long diagonal from it. A stacking's letters are its planes' sites from the bottom, with capitals for the anions and a space between layers. Two layers are parallel if the sites run the same way from the first plane of each to its second. The binding energy is against the layers alone on the same lattice, per area of one interface, and a spacing is between the facing planes of atoms. The potential's step is the electrostatic potential in the vacuum above less that below, and so is positive where the dipole points up. An electron's vacuum level is that much higher below than above. The polarisation is the dipole per area, which is ε₀ times the step. The moved electrons are those that cross the middle of a gap as the layers are put together.", "known_errors": ["Against measurements, r²SCAN+rVV10's mean absolute error, as a share of their mean, is 16% for the steps of BN's and four dichalcogenides' parallel stacks of 2 to 6 layers (chiefly Wang et al., arXiv:2108.07659, and Cao et al., arXiv:2407.20303; 14 values, mostly too low; 18% in changes between like cases, with 13 of 16 the right way; mark met); 2.8% for a BN bilayer's steps up to 1.7 GPa (arXiv:2609.30491; 5 values, mostly too high; 13% in changes between like cases, with 10 of 10 the right way; mark met); 6% for the splittings at K between the layers of WSe₂ (2 values; 36% in changes between like cases, with 1 of 1 the right way; mark met); 7% for bilayers' shear modes (10 values, mostly too low; 29% in changes between like cases, with 4 of 4 the right way; mark met); 6% for their breathing modes (7 values, mostly too low; 48% in changes between like cases, with 5 of 5 the right way; mark met); 51% for a shear wall's width in WS₂ (Weston et al., arXiv:1911.12664, who don't define it; 1 value, too high; mark missed); 0.3% for hexagonal layers' lattice constants, against their bulk crystals' (11 values, mostly too high; 2.2% in changes between like cases, with 53 of 53 the right way; mark met); 1.6% for the distances between layers' middles, against their bulk crystals' (13 values, mostly too high; 3.4% in changes between like cases, with 67 of 67 the right way; mark met). The marks are our own, and were set beforehand.", "Barriers and binding energies weren't checked against measurements. In an early sample of these bilayers, the bridge's energy differs from the RPA's by 6% (40 cases, and 30% at worst) in r²SCAN+rVV10, and by 77% (40 cases, mostly above, and 124% at worst) in HSE06-D3(BJ). Neither the RPA nor HSE06-D3(BJ) has its own spacings, on which that energy depends steeply.", "The LDA has no long-range dispersion. Its binding energies in an early sample of bilayers differ from r²SCAN+rVV10's by 34% (144 cases, mostly below, and 50% at worst).", "In an early sample, Quantum ESPRESSO differs from VASP by 7% (47 cases, mostly below, and at worst −9.9 against +1.9 mV) in the step, and 11% (56 cases, mostly below, and 18% at worst) in the bridge's energy. Each such percentage is the sum of the differences' sizes over the sum of the values'. A later case can differ by more than the sample's worst.", "A Janus layer's own step differs between the codes through Quantum ESPRESSO's potentials, which were made for PBE. In one MoSSe layer its step is 11% under VASP's with PseudoDojo's and 5% over with SG15's, while harder potentials move VASP's by under 2%.", "Band edges and gaps weren't checked against measurements. These methods' gaps, HSE06's included, are usually under a free layer's quasiparticle gap."], "layers_from_the_bottom": [{"layer": "MoSi₂N₄", "structure": "of MoSi₂N₄'s type", "r²SCAN+rVV10": {"own_lattice_constant_A": 2.891, "strain_percent": 0.07, "size_of_its_own_step_V": 0.0}}, {"layer": "WSi₂N₄", "structure": "of MoSi₂N₄'s type", "r²SCAN+rVV10": {"own_lattice_constant_A": 2.895, "strain_percent": -0.07, "size_of_its_own_step_V": 0.0}}], "symmetry": "The two hollow stackings aren't related by symmetry, so they can differ in energy, and their dipoles needn't be opposite.", "lattice_constant_A": {"r²SCAN+rVV10": 2.893, "rev-vdW-DF2": 2.906, "optB86b-vdW": 2.906, "LDA": 2.882}, "binding_energy_in_the_lower_hollow_meV_per_A2": {"r²SCAN+rVV10": 29.5, "LDA": 12.22}, "stackings": {"first hollow": {"sites": "AbBcBbA BaAcAaB", "spacing_A": {"r²SCAN+rVV10": 2.899, "rev-vdW-DF2": 2.893, "optB86b-vdW": 2.886, "LDA": 2.853}, "potential's_step_mV": {"r²SCAN+rVV10": 1.0, "rev-vdW-DF2": 0.8, "optB86b-vdW": 1.4, "LDA": 0.6, "HSE06-D3(BJ)": -0.2}, "upward_force_left_on_the_upper_layer_eV_per_A_per_cell": {"HSE06-D3(BJ)": -0.089}, "electrons_moved_up_1e12_per_cm2": {"r²SCAN+rVV10": [-0.03]}, "shear_mode_of_rigid_layers_per_cm": {"r²SCAN+rVV10": 23.0, "rev-vdW-DF2": 22.3, "optB86b-vdW": 22.4, "LDA": 23.2}, "breathing_mode_of_rigid_layers_per_cm": {"r²SCAN+rVV10": 33.0, "rev-vdW-DF2": 31.6, "optB86b-vdW": 31.9, "LDA": 29.2}, "gap_eV": {"r²SCAN+rVV10": 1.649, "rev-vdW-DF2": 1.513, "rev-vdW-DF2 with spin–orbit coupling": 1.522, "optB86b-vdW": 1.514, "LDA": 1.516, "HSE06": 2.059}, "valence_and_conduction_edges_against_the_vacuum_above_eV": {"r²SCAN+rVV10": [-5.217, -3.568], "rev-vdW-DF2": [-5.354, -3.842], "rev-vdW-DF2 with spin–orbit coupling": [-5.369, -3.846], "optB86b-vdW": [-5.315, -3.801], "LDA": [-5.343, -3.826], "HSE06": [-5.561, -3.501]}, "their_places": {"r²SCAN+rVV10": ["Γ, with 4% and 96% on the layers from the bottom", "K, with 100% and 0% on the layers from the bottom"], "rev-vdW-DF2 with spin–orbit coupling": ["Γ, with 6% and 94% on the layers from the bottom", "K, with 100% and 0% on the layers from the bottom"], "HSE06": ["Γ, with 3% and 97% on the layers from the bottom", "K, with 100% and 0% on the layers from the bottom"]}}, "second hollow": {"sites": "AbBcBbA CbBaBbC", "energy_over_the_first_hollow_meV_per_cell": {"r²SCAN+rVV10": 39.96, "rev-vdW-DF2": 38.57, "optB86b-vdW": 38.4, "LDA": 39.57, "HSE06-D3(BJ)": 59.81}, "spacing_A": {"r²SCAN+rVV10": 3.122, "rev-vdW-DF2": 3.12, "optB86b-vdW": 3.111, "LDA": 3.18}, "potential's_step_mV": {"r²SCAN+rVV10": 0.9, "rev-vdW-DF2": 1.3, "optB86b-vdW": 1.1, "LDA": 1.1, "HSE06-D3(BJ)": 0.1}, "upward_force_left_on_the_upper_layer_eV_per_A_per_cell": {"HSE06-D3(BJ)": -0.065}, "electrons_moved_up_1e12_per_cm2": {"r²SCAN+rVV10": [-0.03]}, "shear_mode_of_rigid_layers_per_cm": {"r²SCAN+rVV10": 9.1, "rev-vdW-DF2": 8.4, "optB86b-vdW": 8.7, "LDA": 6.2}, "breathing_mode_of_rigid_layers_per_cm": {"r²SCAN+rVV10": 28.8, "rev-vdW-DF2": 28.0, "optB86b-vdW": 28.4, "LDA": 21.8}, "gap_eV": {"r²SCAN+rVV10": 1.659, "rev-vdW-DF2": 1.522, "rev-vdW-DF2 with spin–orbit coupling": 1.532, "optB86b-vdW": 1.524, "LDA": 1.53, "HSE06": 2.068}, "valence_and_conduction_edges_against_the_vacuum_above_eV": {"r²SCAN+rVV10": [-5.228, -3.569], "rev-vdW-DF2": [-5.364, -3.842], "rev-vdW-DF2 with spin–orbit coupling": [-5.379, -3.846], "optB86b-vdW": [-5.325, -3.801], "LDA": [-5.357, -3.826], "HSE06": [-5.57, -3.502]}, "their_places": {"r²SCAN+rVV10": ["Γ, with 3% and 97% on the layers from the bottom", "K, with 100% and 0% on the layers from the bottom"], "rev-vdW-DF2 with spin–orbit coupling": ["Γ, with 5% and 95% on the layers from the bottom", "K, with 100% and 0% on the layers from the bottom"], "HSE06": ["Γ, with 2% and 98% on the layers from the bottom", "K, with 100% and 0% on the layers from the bottom"]}}, "bridge": {"sites": "midway between the hollows", "energy_over_the_first_hollow_meV_per_cell": {"r²SCAN+rVV10": 33.4, "LDA": 32.04, "HSE06-D3(BJ)": 48.37}, "spacing_A": {"r²SCAN+rVV10": 3.083, "LDA": 3.116}, "potential's_step_mV": {"r²SCAN+rVV10": 0.7, "LDA": 0.9, "HSE06-D3(BJ)": 0.1}, "upward_force_left_on_the_upper_layer_eV_per_A_per_cell": {"HSE06-D3(BJ)": -0.072}}, "eclipsed": {"sites": "AbBcBbA AcCbCcA", "energy_over_the_first_hollow_meV_per_cell": {"r²SCAN+rVV10": 80.92, "rev-vdW-DF2": 73.72, "optB86b-vdW": 75.04, "LDA": 61.18, "HSE06-D3(BJ)": 114.9}, "spacing_A": {"r²SCAN+rVV10": 3.464, "rev-vdW-DF2": 3.461, "optB86b-vdW": 3.446, "LDA": 3.596}, "potential's_step_mV": {"r²SCAN+rVV10": 1.0, "rev-vdW-DF2": 1.6, "optB86b-vdW": 1.3, "LDA": 1.5, "HSE06-D3(BJ)": 0.2}, "upward_force_left_on_the_upper_layer_eV_per_A_per_cell": {"HSE06-D3(BJ)": -0.06}}}, "sliding_between_the_hollows": {"change_in_the_step_from_the_first_to_the_second_mV": {"r²SCAN+rVV10": 0.0, "rev-vdW-DF2": 0.5, "optB86b-vdW": -0.3, "LDA": 0.4, "HSE06-D3(BJ)": 0.3}, "half_the_change_in_polarisation_pC_per_m": {"r²SCAN+rVV10": 0.0, "rev-vdW-DF2": 0.002, "optB86b-vdW": 0.001, "LDA": 0.002, "HSE06-D3(BJ)": 0.001}, "methods_agree_on_that_change's_sign": "too small to tell", "methods_agree_on_the_lower_hollow": "yes", "barrier_from_the_lower_hollow_meV_per_cell": {"r²SCAN+rVV10": 40.68, "LDA": 39.79}, "barrier_from_the_lower_hollow_meV_per_A2": {"r²SCAN+rVV10": 5.612, "LDA": 5.532}, "barrier_from_the_higher_hollow_meV_per_cell": {"r²SCAN+rVV10": 0.72, "LDA": 0.21}, "largest_shear_stress_out_of_the_lower_hollow_MPa": {"r²SCAN+rVV10": 1181.0, "rev-vdW-DF2": 1104.0, "optB86b-vdW": 1110.0, "LDA": 1158.0}}, "r²SCAN+rVV10_along_the_long_diagonal": {"shift_from_the_eclipsed_stacking_A": [0.0, 0.835, 1.67, 2.088, 2.505, 2.923, 3.341, 4.176], "energy_meV_per_cell": [80.92, 52.4, 0.0, 14.12, 33.4, 40.51, 39.96, 60.34], "spacing_A": [3.464, 3.225, 2.899, 2.974, 3.083, 3.132, 3.122, 3.274], "potential's_step_mV": [1.0, 1.3, 1.0, 0.8, 0.7, 0.5, 0.9, 1.2]}, "r²SCAN+rVV10_structure_in_the_first_hollow": {"cell_A": [[2.5055, -1.4465, 0.0], [2.5055, 1.4465, 0.0], [0.0, 0.0, 32.0]], "fractional_positions": {"N": "0.0000 0.0000 0.2374; 0.3333 0.3333 0.3071; 0.3333 0.3333 0.3850; 0.0000 0.0000 0.4545; 0.3333 0.3333 0.5450; 0.0000 0.0000 0.6145; 0.0000 0.0000 0.6930; 0.3333 0.3333 0.7626", "Si": "0.3333 0.3333 0.2529; 0.3333 0.3333 0.4392; 0.0000 0.0000 0.5603; 0.0000 0.0000 0.7472", "Mo": "0.6667 0.6667 0.3460", "W": "0.6667 0.6667 0.6537"}}, "run_times": ["r²SCAN+rVV10 relaxation in VASP, 15 runs (7 to 14 atoms): 85 to 1,162 s each on 16 vCPUs (AMD EPYC, Intel Xeon).", "r²SCAN+rVV10 relaxation in VASP, 6 runs (14 atoms): 650 to 1,427 s each on 32 vCPUs (AMD EPYC, Intel Xeon).", "r²SCAN+rVV10 single point and bands in VASP, 2 runs (14 atoms): 342 to 423 s each on 32 vCPUs (AMD EPYC).", "r²SCAN+rVV10 single points in VASP, 2 runs (14 atoms): 1,134 to 1,537 s each on 16 vCPUs (AMD EPYC).", "rev-vdW-DF2 relaxation in VASP, 6 runs (7 atoms): 93 to 322 s each on 8 vCPUs (AMD EPYC).", "rev-vdW-DF2 relaxation in VASP, 12 runs (7 to 14 atoms): 170 to 1,395 s each on 16 vCPUs (AMD EPYC, Intel Xeon).", "rev-vdW-DF2 single point and bands in VASP, 2 runs (14 atoms): 156 to 203 s each on 32 vCPUs (AMD EPYC, Intel Xeon).", "rev-vdW-DF2 single point and bands with spin–orbit coupling in VASP, 2 runs (14 atoms): 893 to 1,144 s each on 32 vCPUs (AMD EPYC).", "rev-vdW-DF2 single points in VASP, 2 runs (14 atoms): 813 to 965 s each on 16 vCPUs (AMD EPYC, Intel Xeon).", "optB86b-vdW relaxation in VASP, 6 runs (7 atoms): 100 to 283 s each on 8 vCPUs (AMD EPYC).", "optB86b-vdW relaxation in VASP, 12 runs (7 to 14 atoms): 184 to 1,922 s each on 16 vCPUs (AMD EPYC, Intel Xeon).", "optB86b-vdW single point and bands in VASP, 2 runs (14 atoms): 136 to 143 s each on 32 vCPUs (AMD EPYC).", "optB86b-vdW single points in VASP, 2 runs (14 atoms): 456 to 706 s each on 16 vCPUs (AMD EPYC).", "LDA relaxation in VASP, 6 runs (7 atoms): 67 to 152 s each on 8 vCPUs (AMD EPYC).", "LDA relaxation in VASP, 12 runs (7 to 14 atoms): 121 to 1,552 s each on 16 vCPUs (AMD EPYC, Intel Xeon).", "LDA single point and bands in VASP, 2 runs (14 atoms): 113 to 159 s each on 32 vCPUs (AMD EPYC).", "LDA single points in VASP, 2 runs (14 atoms): 538 to 568 s each on 16 vCPUs (AMD EPYC, Intel Xeon).", "HSE06-D3(BJ) single point in VASP, 4 runs (14 atoms): 1,386 to 1,746 s each on 32 vCPUs (AMD EPYC).", "r²SCAN+rVV10 single points with spin in VASP, 2 runs (14 atoms): 976 to 1,332 s each on 16 vCPUs (AMD EPYC).", "r²SCAN+rVV10 single points of the layers, together and alone, in VASP, 2 runs (14 atoms): 486 to 1,113 s each on 16 vCPUs (AMD EPYC, Intel Xeon)."]}